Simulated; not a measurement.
{"formula": "SrCaZnP2", "space_group": "Cmc2_1", "property": "point defect", "of": {"defect": "C on P's site", "site": ["P", "4a", 0, 0.171, 0.7285]}, "method": {"name": "r²SCAN supercell at one k-point, searched from several starting structures in PBEsol, corrected for its size, and set against HSE06's band edges", "program": "VASP 6.6.1, with our DFT code for the band edges and the permittivity, and pydefect 0.10.1 for the correction", "known_error": "Twenty-four acceptors' levels were 0.26 eV from measured ones on average, and mostly too deep, and localised holes were up to 0.8 eV too deep; formation energies were 0.5 eV off for Schottky and Frenkel pairs, nearly all in halides, and a like calculation of neutral oxygen vacancies was 0.8 eV off."}, "notes": ["Charges from +1 to −1 were calculated, in a supercell of 50 atoms whose images lie 11.0 Å apart. There, at one mean-value k-point, away from Γ, VASP relaxed twelve defect structures with PBEsol, and then, with r²SCAN, the best at each charge that the defect held. A relaxation stops, often at its first step in the second functional, once it is predicted to gain under 4 meV more in the first or 8 meV in the second, and that gain is counted. One that runs out of steps may have up to 50 meV left. The size correction (after Kumagai and Oba) uses a static permittivity of 15.1 to 17.3 by axis. Of two sites it is on the one that is lowest at a charge of −1, by 0.69 eV in PBEsol. Its other charges were started only there, and on another site its levels may differ.", "Only the nearest neighbours are listed, so longer bonds may be left out."], "caution": "Some of these results are doubtful; see the notes after them.", "structure": {"cell": {"a": 4.075, "b": 16.369, "c": 7.348}, "sites": [["Sr", "4a", 0, 0.0315, 0], ["Ca", "4a", 0, 0.2065, 0.33], ["Zn", "4a", 0, 0.3789, 0.1061], ["P", "4a", 0, 0.171, 0.7285], ["P", "4a", 0, 0.4235, 0.7988]], "relaxed_in": "r²SCAN", "starting_structure": "a calculated one, made by putting other elements into a structure from the Materials Project or the Crystallography Open Database and relaxing it with the learned potential PET-OMat"}, "values": {"host_band_gap_eV": 1.0, "stable_charges": [0, -1], "further_charges_may_be_stable": true, "transition_levels": [{"charges": "0/-1", "above_valence_band_eV": 0.15, "below_conduction_band_eV": 0.85}], "formation_energy_with_fermi_level_at_valence_band_top_eV": {"0": 2.83, "-1": 2.99}, "formation_energy_with_fermi_level_in_mid_gap_eV": 2.49, "growth_for_these_energies": {"favours_the_defect": "most", "chemical_potentials_from_elements_at_0_K_eV": {"C": -0.03, "P": -1.61}, "in_equilibrium_with": ["the phases into which the crystal would decompose, in its place", "solid Ca₂ZnP₂ (structure by analogy)", "solid Sr₂ZnP₂ from Alexandria", "solid Sr₄Zn₅₁ from the Materials Project", "solid Sr₂C₆P from our own calculations", "solid SrCa₂P₂ from Alexandria"]}, "unpaired_electrons": {"0": 1, "-1": 0}}, "ground_state": {"method": "r²SCAN", "program": "our DFT code", "energy_above_hull_meV_per_atom": 62, "magnetic_order": "none"}, "notes_on_the_results": {"notes": ["Aligned by the mean electrostatic potential, HSE06's valence-band top lies 0.29 eV below r²SCAN's, and its conduction-band bottom 0.11 eV above r²SCAN's, whose gap is 0.61 eV with the supercell's settings. Unless it is said below, a deep level stays put while those edges move, so its depth changes by that edge's shift.", "At the level (0/−1) the hole is localised on a single C (one with 3 Ca, 1 Sr and 2 Zn neighbours). Its energy is taken from the orbital that it empties, in the distorted cell with that orbital filled, since r²SCAN would spread it out, and moves with the valence-band top from r²SCAN to HSE06. In our tests holes that spread this far over their neighbours came out 0.2 to 0.3 eV too deep in a cell of the usual size. So this acceptor may really be shallow. It isn't known whether the defect can turn positive, since no starting structure put a second hole into the first one's distortion.", "At a charge of −1, it has 2 Zn at 2.05 Å, 3 Ca at 2.69 to 2.77 Å and 1 Sr at 2.85 Å, where P had 2 Zn at 2.37 Å, 3 Ca at 2.96 to 2.98 Å and 1 Sr at 3.03 Å. At a charge of 0 the defect has the localised hole. 40% of its orbital is on one C, with 15% in all on two P and 14% in all on two Zn nearby. The C's 2 bonds to Zn, of 2.05 Å, shorten by 0.03 Å, its 3 bonds to Ca, of 2.69 to 2.77 Å, change by between −0.09 and +0.32 Å, and its bond to Sr, of 2.85 Å, lengthens by 0.06 Å. The C moves 0.24 Å relative to those neighbours.", "These energies put the crystal 29 meV per atom above its competing phases of other formulas, which is within the functional's error, so it is taken as level with them, which narrows the chemical potentials' range or fixes them.", "The following capture's numbers are only for information, and aren't settled, since the carrier is loosely trapped, and in GaN such a one's emission came out 0.8 eV too low. At a charge of 0 the defect can capture an electron from the conduction-band bottom, which frees 0.85 eV. The atoms then move, by 2.5 amu^½ Å in mass-weighted distance, and give 0.40 eV to phonons, so the emission peaks at 0.45 eV. Of that relaxation, 0.11 eV is the correction for the cell's size, mostly for the ions' polarisation beyond it. The motion and its forces are only those within the cell. By the forces that set off that motion, the phonons' mean energy is 28 meV, and so the Huang–Rhys factor is 14. That makes the band 0.25 eV wide at half its height in the cold, and 0.36 eV at 300 K. The two states' parabolas cross 0.12 eV up, which is the classical barrier to capture without light. Any error in HSE06's gap passes into these energies.", "With the Fermi level at the valence-band top, the formation energy is 4.24 eV at a charge of +1. By these runs that charge is never stable, and in a larger cell the defect may not keep it.", "The remaining notes are on the crystal's structure and ground state.", "The crystal lies 62 meV per atom above another structure of this formula, one from OQMD in space group Cmc2_1 too but with its atoms arranged differently.", "At its size, the gap in r²SCAN is typically 20 to 40% too narrow, by our tests, and can be under half the real one."]}, "run_times": {"this_property": ["Our DFT code, r²SCAN single point (10 atoms, 48 k-points): 10 s on 4 vCPUs (AMD EPYC).", "Our DFT code, HSE06 single point with band energies (10 atoms, 80 k-points, bands at 2 k-points): 1.7 min on 16 vCPUs (AMD EPYC).", "Our DFT code, r²SCAN single point with band energies (10 atoms, 80 k-points, bands at 4 k-points): 14 s on 4 vCPUs (AMD EPYC).", "Our DFT code, r²SCAN DFPT Γ-point phonons, permittivity and Born charges with their ground state (10 atoms, 120 k-points, 630-point k-mesh for the density and further k-points of its own for the field's response): 1.8 min on 16 vCPUs (AMD EPYC).", "pydefect, finite-size charge corrections, 16 runs: 2 to 4 s each on 4 vCPUs (AMD EPYC), summing to 38 s.", "Its runs, timed or not, include those on the perfect crystal, and any on an element, but not those behind its hull of competing phases."]}}